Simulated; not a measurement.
{"formula": "NaMnSn2Cl8", "space_group": "P2/m", "property": "relaxed structure and formation energy", "method": {"name": "r²SCAN+U+rVV10 (U = 1.7 eV on Mn)", "program": "dft", "known_error": "On oxides and halides with a U in our tests, it missed measured formation enthalpies by 0.03 eV per atom and volumes by 2% on average. Its competing phases and elements may have used any of our builds. Put on one zero, their energies agreed within 0.13 meV per atom in nine of ten, but about one magnetic run in fifty ended in another state."}, "notes": ["A learned potential took the relaxation's first steps, and DFT finished it. No distortion of lower symmetry was looked for, except any that an order of spins or orbitals brings, so the crystal may be unstable against one.", "The values with spin–orbit coupling rest on a further run, with no atom moved and the spins started along c. All the others leave it out.", "The hull is built from a list of measured and predicted phases of these elements, in the same method. Most of those were relaxed by a learned potential and then loosely by DFT, which in a few left the potential's cell as it was.", "The energies of the metals with a U, and of O₂, F₂ and Cl₂, each have a shift that is fitted to measured formation enthalpies.", "The states at the Fermi level are averaged over about 0.1 eV.", "A label such as Cl1 counts that element's sites, in the structure's order.", "The formation energy is relative to bcc Na, Mn's fitted energy, grey Sn and Cl₂'s fitted energy.", "Our list of phases has no other structure of this formula, so none was compared.", "r²SCAN+U+rVV10 can choose the wrong magnetic order, or give one to a crystal that really has none."], "caution": "Some of these results are doubtful; see the notes after them.", "structure": {"cell": {"a": 6.081, "b": 8.11, "c": 6.346, "beta": 91.65}, "sites": [["Na", "1a", 0, 0, 0], ["Mn", "1b", 0, 0.5, 0], ["Sn", "2l", 0.5, 0.254, 0.5], ["Cl", "2m", 0.2701, 0, 0.6564], ["Cl", "2n", 0.2409, 0.5, 0.6813], ["Cl", "4o", 0.2285, 0.2709, 0.1572]], "relaxed_in": "r²SCAN+U+rVV10 (U = 1.7 eV on Mn)", "before_relaxation": {"source": "a calculated one from the Alexandria database", "space_group": "P-1", "cell": {"a": 6.408, "b": 6.671, "c": 8.103, "alpha": 91.81, "beta": 90.58, "gamma": 90.23}, "sites": [["Na", "1a", 0, 0, 0], ["Mn", "1b", 0, 0, 0.5], ["Sn", "2i", 0.4918, 0.467, 0.7457], ["Cl", "2i", 0.1884, 0.1435, 0.2976], ["Cl", "2i", 0.2061, 0.7172, 0.4826], ["Cl", "2i", 0.2586, 0.1521, 0.7528], ["Cl", "2i", 0.2737, 0.6478, 0.0057]]}}, "values": {"formation_energy_eV_per_atom": -1.329, "energy_above_hull_meV_per_atom": 104, "band_gap_eV": 0.0, "states_at_fermi_level_per_eV_per_atom": 0.28, "unenhanced_sommerfeld_coefficient_mJ_per_K2_per_mol_of_atoms": 0.66, "density_g_per_cm3": 3.18, "volume_Å3_per_atom": 26.07, "magnetic_order": "antiferromagnetic", "kind_of_order_is_decided_in_this_method": false, "net_moment_μB_per_formula_unit": 0.0, "formation_energy_with_spin_orbit_eV_per_atom": -1.324, "band_gap_with_spin_orbit_eV": 0.0, "states_at_fermi_level_with_spin_orbit_per_eV_per_atom": 0.28, "dimensions_of_bonding": 3, "is_polar": false, "nearest_neighbours_Å": {"Mn–Cl": 2.51, "Sn–Cl": 2.69, "Na–Cl": 2.77}, "neighbours": {"Na": "6 Cl at 2.77 Å [NaCl₆ octahedron, angles 75 to 105°]", "Mn": "6 Cl (4 at 2.51 and 2 at 2.53 Å) [MnCl₆ octahedron, angles 84 to 96°]", "Sn": "6 Cl (2 at 2.69, 2 at 2.70 and 2 at 2.81 Å) [SnCl₆ octahedron, angles 80 to 95°]", "Cl1": "2 Sn at 2.69 Å and 1 Na at 2.77 Å", "Cl2": "1 Mn at 2.53 Å and 2 Sn at 2.81 Å", "Cl3": "1 Mn at 2.51 Å, 1 Sn at 2.70 Å and 1 Na at 2.77 Å"}, "shortest_distances_of_other_pairs_Å": {"Sn–Sn": 3.99}, "lowest_mixture_of_other_formulas": [{"formula": "SnCl2", "space_group": "Pnma", "share_of_atoms": 0.375, "formation_energy_eV_per_atom": -1.144, "structure_is_from": "the Materials Project"}, {"formula": "Na2SnCl6", "space_group": "P2_1/c", "share_of_atoms": 0.375, "formation_energy_eV_per_atom": -1.588, "structure_is_by_analogy": true}, {"formula": "MnCl2", "space_group": "R-3m", "share_of_atoms": 0.25, "formation_energy_eV_per_atom": -1.635, "structure_is_from": "the Materials Project"}], "energy_above_that_mixture_meV_per_atom": 104}, "notes_on_the_results": {"notes": ["The crystal's relaxation began in space group P-1 with 12 atoms in the primitive cell, and ended within 0.03 Å of the higher symmetry of space group P2/m.", "Through its 6 Cl, Na shares edges with 2 Mn, and corners with 8 Sn. Through its 6 Cl, Mn shares edges with 2 Na, and corners with 8 Sn. Through its 6 Cl, Sn shares edges with 2 Sn, and corners with 4 Na and 4 Mn.", "The magnetic order is undecided, since the lowest states are too close to rank with confidence.", "Occupations of the d shells' natural orbitals, out of 1 for each spin, with U = 1.7 eV on Mn: Mn, majority 1.00 × 3, 0.97 × 2 and minority 0.11, 0.10, 0.03 × 3.", "The electrons with a U may settle in several states, and this is the lowest that a search found in this cell.", "Its Fermi level lies about 0.4 eV below a gap of about 2.6 eV, with 2 holes between them for every 24 atoms.", "The crystal comes out as a metal with its U, which suits insulators: a U favours moments, and an order of charges or orbitals that would open a gap can be missed."]}, "run_times": {"relaxation_and_ground_state": ["The learned potential PET-OMat, first guess at the structure, which DFT may not use (12 atoms): 6 s on 4 vCPUs (AMD EPYC).", "r²SCAN+U+rVV10 single point, 20 runs (spin-polarised): from 9 s (12 atoms, 36 k-points) to 30 s (48 atoms, 24 k-points, light settings) on 16 vCPUs, summing to 5.8 min.", "r²SCAN+U+rVV10 search for the lowest filling of the orbitals (12 atoms, 8 k-points, spin-polarised, light settings): 33 s on 4 vCPUs (Intel Xeon).", "r²SCAN+U+rVV10 search for the lowest filling of the orbitals (24 atoms, 9 k-points, spin-polarised, light settings): 26 s on 16 vCPUs (Intel Xeon).", "r²SCAN+U+rVV10 relaxation, 10 runs (spin-polarised): from 36 s (12 atoms, 280 k-points, 2 steps) to 3.5 min (24 atoms, 60 k-points, 9 steps) on 16 vCPUs, summing to 19 min.", "r²SCAN+U+rVV10 single point with band energies (24 atoms, 144 k-points, bands at 217 k-points, spin-polarised): 94 s on 16 vCPUs (Intel Xeon).", "r²SCAN+U+rVV10 single point with density of states (24 atoms, 36 k-points, 288-point k-mesh for the density of states, spin-polarised): 86 s on 16 vCPUs (Intel Xeon).", "r²SCAN+U+rVV10+SOC single point with density of states (24 atoms, 36 k-points, 288-point k-mesh for the density of states): 4.7 min on 16 vCPUs (Intel Xeon).", "Together these used 8.7 vCPU-hours."]}}